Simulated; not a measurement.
{"material": "HfO2 with Mg on 3.12% of the cation sites and compensating vacancies on 1.56% of the O sites, as a (111) film at -2% biaxial strain", "series": ["Fluorite oxides with 1 Mg on cation sites and 1 anion vacancy, in a cell of 32 formula units, as a (111) film at -2% strain: the host changes", "HfO2 with 1 X on cation sites and 1 anion vacancy, in a cell of 32 formula units, as a (111) film at -2% strain: the element X changes", "HfO2 with 1 Mg on cation sites and 1 anion vacancy, in a cell of 32 formula units, as a (111) film: the strain changes", "HfO2 with n Mg on cation sites and n anion vacancies, in a cell of 32 formula units, as a (111) film at -2% strain: the number n changes"], "method": "Plane-wave PAW DFT in our DFT code, with static nuclei, in a neutral periodic cell of 32 formula units, Hf31MgO63. Structures were searched with the learned potential PET-MAD, which also proposed the steps, and relaxed on r²SCAN+rVV10's forces at the k-point (¼, ¼, ¼). Values in r²SCAN, PBEsol and LDA are each relaxed again in that functional, on its own lattice, and HSE06's are single points on the r²SCAN+rVV10 structures. Energies, gaps and charges are taken on four k-points that include Γ, after a search for lower electronic states, which also tries spin in the main method, and in the others if the gap is narrow. A gap is between the last filled and the first empty level there, a defect's included. The smooth cutoff is centred at 570 eV, or 510 eV in HSE06. The film is a bulk cell with no surfaces, whose plane is held at this strain from the same composition's stress-free polar phase (positive is tensile). It can stretch and shear out of that plane. The polar phase's long axis is a, its polar and spacer layers alternate along b, and its polar axis is c. Space groups are those of the pure oxides. Each phase was tested for a plateau by relaxing its atoms further, towards 0.001 eV/Å, and then its cell if they moved, and any fall of over 0.5 meV per formula unit was kept. The cations are in one fixed quasi-random arrangement. Coordinations are Hoppe's effective ones, with their weighted bond lengths. PET-MAD tried each compensating vacancy or guest anion on each site in turn, separately in each stress-free phase. The search for the tetragonal phase leans against forms in which Hf and Zr lose their eighth bond, and of two searches for a sevenfold phase, one that keeps it whole is preferred to one that half collapses. Each rival phase is clamped to the same plane, in the lowest of the orientations that fit it best. The polar phase has the film's named orientation, and is listed again in its own lowest one, which is the fair match for its rivals. Lattices are in the first one's axes. The orientations that are tried follow the pure phase's shape and symmetry, so with dopants or vacancies an untried one can lie lower. The other methods keep the main one's orientations, which needn't be their lowest, as the functionals differ in how far they favour a denser one. A phase that wasn't found may last in an orientation that fits less well. Two cells' levels are lined up by the mean electrostatic potential at their O atoms. There is no vibrational, surface or interface energy.", "known_errors": ["The checks against measurements give mean differences, for r²SCAN+rVV10 unless another method is named. Our marks were set beforehand. A value's is in brackets, and changes between compositions or stresses have to be within 50% of their size, with 80% going the right way.", "The polar phase's lattice constants, against measured ones of HfO2 with Ce, Y or Zr and of ZrO2: 0.6% off on 16 values (mark 1%). This met our marks.", "The HSE06 gap, against a film of Hf0.5Zr0.5O2: 6% too high on 1 value (mark 10%). This met our marks.", "The tetragonal phase's energy over the monoclinic's at 0 K, against the heats of that change in hot HfO2 and ZrO2: 28% too high on 2 values (mark 30%); the change is 98% off. This missed our marks.", "Whether the dopants with which one lab found a high remanent polarisation (Y, La, Sr, Ba, Nd, Sm and Er) favour polar over monoclinic HfO2, at 6.25%, more than those with a low one (Al, Ga, In, Mg, Co and Ni): 42 of 42 pairs go the right way. This met our marks. The order within either group wasn't tested.", "Which way HfO2's phases move with more Y, Sr, Ba, Mg or Ce, against experiment: 5 of 6 go the right way. This met our marks. The wrong one is Mg's.", "Other dopants weren't checked, nor the effects of vacancies or strain.", "VASP's r²SCAN+rVV10 differs by 6% on 23 energies (of 36 meV per formula unit on average).", "In undoped crystals, on 33 energies (of 47 meV per formula unit on average), the differences from the RPA are 6% for r²SCAN+rVV10, 33% for r²SCAN, 13% for PBEsol, 35% for LDA and 50% for HSE06.", "A doped cell's stress-free phases are searched twice, the second time harder. So a lower form may remain.", "Another quasi-random arrangement of the dopants changed 84 energies between phases by 24% on average, and 28 meV per formula unit at most."], "doubts": ["Some of these results are doubtful; see the notes after them."], "energy_over_the_polar_phase_meV_per_formula_unit": {"monoclinic (P2₁/c)": {"r²SCAN+rVV10": 12.7, "r²SCAN": -5.8, "PBEsol": 2.5, "LDA": 19.6, "HSE06": -21.9, "methods_agree_on_the_sign": "no"}, "antipolar orthorhombic (Pbca)": {"r²SCAN+rVV10": -23.4, "r²SCAN": -19.9, "PBEsol": -20.0, "LDA": -21.8, "HSE06": -18.4, "methods_agree_on_the_sign": "yes"}, "tetragonal (P4₂/nmc)": {"r²SCAN+rVV10": 38.4, "r²SCAN": 39.1, "PBEsol": 33.7, "LDA": 24.6, "HSE06": 26.9, "methods_agree_on_the_sign": "yes"}, "best-oriented polar": {"r²SCAN+rVV10": 0.0, "r²SCAN": 0.0, "PBEsol": 0.0, "LDA": 0.0, "HSE06": 0.0, "methods_agree_on_the_sign": "too close to tell"}}, "lowest_of_these": {"r²SCAN+rVV10": "antipolar", "r²SCAN": "antipolar", "PBEsol": "antipolar", "LDA": "antipolar", "HSE06": "monoclinic"}, "changes": {"from": "HfO2 with Mg on 3.12% of the cation sites and compensating vacancies on 1.56% of the O sites, as a (111) film at 0% biaxial strain", "the monoclinic (P2₁/c) phase's energy over that of the polar phase in the film's named orientation, in meV per formula unit": {"r²SCAN+rVV10": -31.4, "r²SCAN": -29.5, "PBEsol": -31.7, "LDA": -36.0, "HSE06": -31.6, "methods_agree_on_the_sign": "yes", "note": "In the other case a cell that this rests on has partly collapsed towards another phase or variant, and a lower cell wasn't counted."}, "the antipolar orthorhombic (Pbca) phase's energy over that of the polar phase in the film's named orientation, in meV per formula unit": {"r²SCAN+rVV10": -8.3, "r²SCAN": -8.5, "PBEsol": -7.6, "LDA": -7.6, "HSE06": -7.9, "methods_agree_on_the_sign": "yes"}, "the tetragonal (P4₂/nmc) phase's energy over that of the polar phase in the film's named orientation, in meV per formula unit": {"r²SCAN+rVV10": -13.3, "r²SCAN": -12.8, "PBEsol": -12.5, "LDA": -17.8, "HSE06": -21.5, "methods_agree_on_the_sign": "yes", "note": "In the other case the tetragonal cell has lost many of its eighth bonds."}, "the best-oriented polar phase's energy over that of the polar phase in the film's named orientation, in meV per formula unit": {"r²SCAN+rVV10": 0.0, "r²SCAN": 0.0, "PBEsol": 0.0, "LDA": 0.0, "HSE06": 0.0, "methods_agree_on_the_sign": "too close to tell"}, "the polar phase's gap, in eV": {"r²SCAN+rVV10": 0.02, "r²SCAN": 0.02, "PBEsol": 0.03, "LDA": 0.01, "HSE06": 0.03, "methods_agree_on_the_sign": "too close to tell"}, "the polar phase's last filled and first empty levels, in eV": {"HSE06": [0.02, 0.05]}}, "phases": {"polar orthorhombic (Pca2₁)": {"search": "PET-MAD relaxed 17 starts, of which 17 kept this phase, and r²SCAN+rVV10 refined 1.", "r²SCAN+rVV10": {"a_b_c_A": [5.178, 4.987, 5.022], "angles_deg": [88.4, 88.6, 88.5], "volume_per_cation_site_A3": 32.39, "by_element": {"Mg": {"coordination": 5.6, "bond_A": 2.081, "bader_charge_e": 1.76}, "Hf": {"coordination": 6.7, "bond_A": 2.115, "bader_charge_e": 2.72}, "O": {"coordination": 3.4, "bond_A": 2.113, "bader_charge_e": -1.37}}, "mean_anion_shifts_from_fluorite_A": {"tetragonal_along_a": 0.336, "polar_along_c": 0.285, "antipolar_along_c": 0.285}, "mean_stress_in_the_plane_GPa": -8.1, "rms_shift_from_the_pure_phase_A": 0.09}, "r²SCAN": {"a_b_c_A": [5.194, 4.999, 5.037], "angles_deg": [88.4, 88.6, 88.5]}, "PBEsol": {"a_b_c_A": [5.177, 4.988, 5.021], "angles_deg": [88.4, 88.6, 88.5]}, "LDA": {"a_b_c_A": [5.131, 4.948, 4.976], "angles_deg": [88.4, 88.6, 88.5]}, "gap_eV": {"r²SCAN+rVV10": 4.21, "r²SCAN": 4.3, "PBEsol": 3.8, "LDA": 3.74, "HSE06": 5.4}, "lowest_sites_found": [{"what": "anion vacancy", "bonded_sites": ["Hf", "Hf", "Mg"], "nearest_dopant_A": 2.0}]}, "monoclinic (P2₁/c)": {"search": "PET-MAD relaxed 18 starts, of which 18 kept this phase, and r²SCAN+rVV10 refined 2.", "r²SCAN+rVV10": {"a_b_c_A": [5.016, 5.138, 5.331], "angles_deg": [83.6, 86.9, 88.7], "volume_per_cation_site_A3": 34.08, "by_element": {"Mg": {"coordination": 5.4, "bond_A": 2.084, "bader_charge_e": 1.76}, "Hf": {"coordination": 6.3, "bond_A": 2.108, "bader_charge_e": 2.72}, "O": {"coordination": 3.3, "bond_A": 2.111, "bader_charge_e": -1.37}}, "mean_stress_in_the_plane_GPa": -3.0}, "r²SCAN": {"a_b_c_A": [5.031, 5.151, 5.351], "angles_deg": [83.5, 86.9, 88.7]}, "PBEsol": {"a_b_c_A": [5.019, 5.138, 5.333], "angles_deg": [83.5, 86.9, 88.6]}, "LDA": {"a_b_c_A": [4.975, 5.096, 5.279], "angles_deg": [83.6, 86.9, 88.6]}, "gap_eV": {"r²SCAN+rVV10": 4.47, "r²SCAN": 4.55, "PBEsol": 4.04, "LDA": 3.98, "HSE06": 5.65}, "last_filled_and_first_empty_levels'_shifts_from_the_polar_phase_eV": {"HSE06": [0.0, 0.25]}, "lowest_sites_found": [{"what": "anion vacancy", "bonded_sites": ["Hf", "Hf", "Mg"], "nearest_dopant_A": 2.1}]}, "antipolar orthorhombic (Pbca)": {"search": "PET-MAD relaxed 22 starts, of which 22 kept this phase, and r²SCAN+rVV10 refined 2.", "r²SCAN+rVV10": {"a_b_c_A": [5.18, 4.962, 5.024], "angles_deg": [88.7, 88.5, 88.8], "volume_per_cation_site_A3": 32.26, "by_element": {"Mg": {"coordination": 5.8, "bond_A": 2.104, "bader_charge_e": 1.76}, "Hf": {"coordination": 6.8, "bond_A": 2.118, "bader_charge_e": 2.72}, "O": {"coordination": 3.4, "bond_A": 2.116, "bader_charge_e": -1.37}}, "mean_stress_in_the_plane_GPa": -7.3}, "r²SCAN": {"a_b_c_A": [5.192, 4.976, 5.039], "angles_deg": [88.6, 88.6, 88.8]}, "PBEsol": {"a_b_c_A": [5.179, 4.963, 5.023], "angles_deg": [88.6, 88.5, 88.8]}, "LDA": {"a_b_c_A": [5.135, 4.921, 4.979], "angles_deg": [88.7, 88.5, 88.7]}, "gap_eV": {"r²SCAN+rVV10": 4.35, "r²SCAN": 4.44, "PBEsol": 3.92, "LDA": 3.87, "HSE06": 5.53}, "last_filled_and_first_empty_levels'_shifts_from_the_polar_phase_eV": {"HSE06": [-0.09, 0.04]}, "lowest_sites_found": [{"what": "anion vacancy", "bonded_sites": ["Hf", "Hf", "Mg"], "nearest_dopant_A": 2.0}]}, "tetragonal (P4₂/nmc)": {"search": "PET-MAD relaxed 27 starts, of which 25 kept this phase, and r²SCAN+rVV10 refined 2.", "r²SCAN+rVV10": {"a_b_c_A": [5.15, 5.05, 5.053], "angles_deg": [87.4, 88.5, 88.2], "volume_per_cation_site_A3": 32.8, "by_element": {"Mg": {"coordination": 4.9, "bond_A": 2.054, "bader_charge_e": 1.76}, "Hf": {"coordination": 6.6, "bond_A": 2.126, "bader_charge_e": 2.73}, "O": {"coordination": 3.4, "bond_A": 2.126, "bader_charge_e": -1.37}}, "mean_stress_in_the_plane_GPa": -2.7, "rms_shift_from_the_pure_phase_A": 0.22, "share_of_Hf_and_Zr_with_eight_bonds_of_those_that_vacancies_allow": 0.52}, "r²SCAN": {"a_b_c_A": [5.178, 5.065, 5.069], "angles_deg": [87.3, 88.4, 88.0]}, "PBEsol": {"a_b_c_A": [5.149, 5.052, 5.055], "angles_deg": [87.3, 88.5, 88.1]}, "LDA": {"a_b_c_A": [5.045, 5.021, 5.025], "angles_deg": [87.1, 89.0, 88.7]}, "gap_eV": {"r²SCAN+rVV10": 4.85, "r²SCAN": 4.85, "PBEsol": 4.26, "LDA": 4.23, "HSE06": 6.02}, "last_filled_and_first_empty_levels'_shifts_from_the_polar_phase_eV": {"HSE06": [-0.09, 0.54]}, "lowest_sites_found": [{"what": "anion vacancy", "bonded_sites": ["Hf", "Hf", "Hf", "Mg"], "nearest_dopant_A": 2.1}]}, "non-polar orthorhombic (Pbcn)": {"search": "PET-MAD relaxed 2 starts, of which 0 kept this phase, and r²SCAN+rVV10 refined 1.", "not_found": "In r²SCAN+rVV10 it relaxed to a structure nearer to the monoclinic phase. It ended 0.20 Å rms from the pure monoclinic phase, with 0 atoms over 0.7 Å from its sites, and 35% of the way to the tetragonal phase. That end lies at +10.4 meV per formula unit from the polar phase."}, "best-oriented polar": {"search": "PET-MAD relaxed 22 starts, of which 22 kept this phase, and r²SCAN+rVV10 refined 2.", "r²SCAN+rVV10": {"a_b_c_A": [5.178, 4.987, 5.022], "angles_deg": [88.4, 88.6, 88.5], "volume_per_cation_site_A3": 32.39, "by_element": {"Mg": {"coordination": 5.6, "bond_A": 2.081, "bader_charge_e": 1.76}, "Hf": {"coordination": 6.7, "bond_A": 2.115, "bader_charge_e": 2.72}, "O": {"coordination": 3.4, "bond_A": 2.113, "bader_charge_e": -1.37}}, "mean_stress_in_the_plane_GPa": -8.1}, "r²SCAN": {"a_b_c_A": [5.194, 4.999, 5.037], "angles_deg": [88.4, 88.6, 88.5]}, "PBEsol": {"a_b_c_A": [5.177, 4.988, 5.021], "angles_deg": [88.4, 88.6, 88.5]}, "LDA": {"a_b_c_A": [5.131, 4.948, 4.976], "angles_deg": [88.4, 88.6, 88.5]}, "gap_eV": {"r²SCAN+rVV10": 4.21, "r²SCAN": 4.3, "PBEsol": 3.8, "LDA": 3.74, "HSE06": 5.4}, "last_filled_and_first_empty_levels'_shifts_from_the_polar_phase_eV": {"HSE06": [0.0, 0.0]}}}, "r²SCAN+rVV10_structure_of_the_polar_phase": {"cell_A": [[10.355, 0.143, 0.135], [0.118, 9.973, 0.135], [0.118, 0.143, 10.041]], "fractional_positions": {"Mg": "0.0292 0.0310 0.0157", "Hf": "0.0168 0.0068 0.4983; 0.9848 0.2406 0.2468; 0.9851 0.2387 0.7500; 0.0141 0.5117 0.0013; 0.0169 0.5036 0.4961; 0.9852 0.7460 0.2500; 0.9870 0.7330 0.7307; 0.2327 0.0120 0.2505; 0.2280 0.0098 0.7568; 0.2665 0.2408 0.9977; 0.2668 0.2380 0.5005; 0.2336 0.5117 0.2481; 0.2344 0.5084 0.7520; 0.2629 0.7479 0.9983; 0.2686 0.7412 0.4997; 0.5181 0.0090 0.9992; 0.5176 0.0080 0.4999; 0.4834 0.2405 0.2488; 0.4831 0.2383 0.7469; 0.5098 0.5035 0.0024; 0.5152 0.5060 0.5018; 0.4807 0.7420 0.2503; 0.4816 0.7423 0.7489; 0.7391 0.0130 0.2456; 0.7385 0.0119 0.7489; 0.7714 0.2372 0.9977; 0.7679 0.2390 0.4991; 0.7347 0.5064 0.2535; 0.7329 0.5074 0.7543; 0.7490 0.7348 0.0100; 0.7639 0.7391 0.5003", "O": "0.1353 0.1538 0.1283; 0.1192 0.1492 0.3773; 0.1299 0.1424 0.6245; 0.1266 0.1608 0.8737; 0.0643 0.4177 0.1847; 0.1865 0.4108 0.4303; 0.0670 0.4123 0.6826; 0.1860 0.4192 0.9370; 0.1279 0.6514 0.1220; 0.1196 0.6476 0.3740; 0.1321 0.6421 0.6195; 0.1108 0.6525 0.8719; 0.0665 0.9177 0.1985; 0.1882 0.9139 0.4364; 0.0627 0.9104 0.6844; 0.1658 0.9103 0.9319; 0.3843 0.1050 0.1246; 0.3695 0.1039 0.3750; 0.3815 0.1031 0.6263; 0.3702 0.1015 0.8751; 0.3175 0.3416 0.1801; 0.4372 0.3365 0.4351; 0.3152 0.3387 0.6815; 0.4359 0.3377 0.9291; 0.3795 0.6075 0.1261; 0.3681 0.6034 0.3756; 0.3823 0.6048 0.6270; 0.3631 0.6073 0.8761; 0.3158 0.8414 0.1798; 0.4370 0.8388 0.4327; 0.3125 0.8380 0.6838; 0.4344 0.8421 0.9318; 0.6317 0.1460 0.1222; 0.6210 0.1468 0.3731; 0.6308 0.1456 0.6224; 0.6204 0.1467 0.8737; 0.5655 0.4120 0.1867; 0.6855 0.4119 0.4349; 0.5672 0.4126 0.6871; 0.6860 0.4150 0.9371; 0.6249 0.6412 0.1293; 0.6172 0.6470 0.3775; 0.6313 0.6449 0.6280; 0.6113 0.6451 0.8794; 0.5726 0.9075 0.1783; 0.6870 0.9107 0.4273; 0.5683 0.9118 0.6828; 0.6953 0.9107 0.9301; 0.8837 0.1095 0.1247; 0.8700 0.1027 0.3739; 0.8828 0.1049 0.6234; 0.8717 0.1026 0.8729; 0.8156 0.3393 0.1806; 0.9351 0.3380 0.4309; 0.8138 0.3375 0.6820; 0.9326 0.3486 0.9266; 0.8771 0.6059 0.1255; 0.8672 0.6054 0.3746; 0.8812 0.5986 0.6247; 0.8672 0.6337 0.8768; 0.8225 0.8435 0.1665; 0.9365 0.8346 0.4378; 0.8173 0.8380 0.6826"}}, "notes_on_the_results": {"doubts": ["The cell that is listed as the monoclinic phase is strongly distorted, and lies 34% of the way to the tetragonal phase.", "The cell that is listed as tetragonal is so only on average. It has distorted with the cell's own period, and only 52% of the Hf and Zr that could have eight bonds keep them. An undistorted tetragonal phase would lie higher."]}, "run_times": ["one phase's search with PET-MAD, and its r²SCAN+rVV10 relaxations in our DFT code, 5 runs (95 atoms): 520 to 981 s each on 4 vCPUs (AMD EPYC).", "one phase's search with PET-MAD, and its r²SCAN+rVV10 relaxations in our DFT code, 5 runs (95 atoms): 533 to 1,106 s each on 8 vCPUs (AMD EPYC).", "tighter r²SCAN+rVV10 relaxations of the phases in our DFT code, 6 runs (95 atoms): 55 to 146 s each on 8 vCPUs (AMD EPYC, Intel Xeon).", "one phase's r²SCAN+rVV10 relaxations in our DFT code as a clamped film, with starts and steps from PET-MAD, 6 runs (95 atoms): 149 to 821 s each on 8 vCPUs (AMD EPYC, Intel Xeon).", "r²SCAN+rVV10 single points in our DFT code, with a search for lower electronic states and Bader charges (95 atoms): 1,793 s on 8 vCPUs (AMD EPYC).", "the phases, bands and saddle relaxed again in r²SCAN, in our DFT code, with steps from PET-MAD (95 atoms): 2,089 s on 8 vCPUs (AMD EPYC).", "tighter r²SCAN relaxations of the phases in our DFT code (95 atoms): 356 s on 8 vCPUs (AMD EPYC).", "r²SCAN single points in our DFT code, with a search for lower electronic states (95 atoms): 1,376 s on 8 vCPUs (Intel Xeon).", "the phases, bands and saddle relaxed again in PBEsol, in our DFT code, with steps from PET-MAD (95 atoms): 2,000 s on 8 vCPUs (AMD EPYC).", "tighter PBEsol relaxations of the phases in our DFT code (95 atoms): 198 s on 8 vCPUs (AMD EPYC).", "PBEsol single points in our DFT code, with a search for lower electronic states (95 atoms): 622 s on 8 vCPUs (Intel Xeon).", "the phases, bands and saddle relaxed again in LDA, in our DFT code, with steps from PET-MAD (95 atoms): 3,121 s on 8 vCPUs (Intel Xeon).", "tighter LDA relaxations of the phases in our DFT code (95 atoms): 214 s on 8 vCPUs (AMD EPYC).", "LDA single points in our DFT code, with a search for lower electronic states (95 atoms): 238 s on 8 vCPUs (AMD EPYC 9755).", "HSE06 single points in our DFT code, with a search for lower electronic states (95 atoms): 3,354 s on 16 vCPUs (AMD EPYC)."]}